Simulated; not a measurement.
{"formula": "HfTiC2", "space_group": "R-3m", "property": "Bader charges", "method": {"name": "r²SCAN, with Bader's analysis of the density", "program": "our DFT code", "known_error": "In our tests on over 100 crystals, our DFT code's and VASP's mean charges of an element differed by 0.01 e in the median, and by about 0.3 e at most, in perchlorates, where our DFT code's match a calculation with all the electrons."}, "notes": ["A Bader charge is not an oxidation state: in a salt it's usually smaller, and in an alloy it also counts how the atoms share the space.", "Our own script averages the atoms' charges, and gives any maximum of the density on a bond between two like atoms of a non-metal or metalloid to those atoms.", "Electrons between the atoms, as in an electride, count as an atom's unless the density has a maximum there.", "The values leave out spin–orbit coupling."], "structure": {"cell": {"a": 3.182, "c": 15.513}, "sites": [["Hf", "3a", 0, 0, 0], ["Ti", "3b", 0, 0, 0.5], ["C", "6c", 0, 0, 0.246]], "relaxed_in": "r²SCAN", "starting_structure": "a calculated one from the Materials Project"}, "values": {"mean_charges_e": {"Hf": 2.03, "Ti": 1.81, "C": -1.92}, "mean_basin_volumes_Å3": {"Hf": 10.8, "Ti": 8.1, "C": 13.2}}, "ground_state": {"method": "r²SCAN", "program": "our DFT code", "energy_above_hull_meV_per_atom": 47, "magnetic_order": "none"}, "run_times": {"this_property": ["Our DFT code, r²SCAN single point with Bader charges (4 atoms, 5,324 k-points): 12 s on 4 vCPUs (AMD EPYC)."]}}